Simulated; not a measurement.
{"formula": "C20H23N3O7", "space_group": "P1", "property": "Bader charges", "method": {"name": "r²SCAN+rVV10, with Bader's analysis of the density", "program": "our DFT code", "known_error": "In our tests on over 100 crystals, our DFT code's and VASP's mean charges of an element differed by 0.01 e in the median, and by about 0.3 e at most, in perchlorates, where our DFT code's match a calculation with all the electrons."}, "notes": ["Sites are numbered by element in the order of the structure's list, and are given only where an element's atoms differ by 0.05 e or more.", "A Bader charge is not an oxidation state: in a salt it's usually smaller, and in an alloy it also counts how the atoms share the space.", "Our own script averages the atoms' charges, and gives any maximum of the density on a bond between two like atoms of a non-metal or metalloid to those atoms.", "The remaining notes are on the crystal's structure and ground state.", "In a crystal of molecules, the gap in r²SCAN+rVV10 was typically 35 to 45% narrower than by G₀W₀ in our tests."], "values": {"mean_charges_e": {"C": 0.38, "H": 0.21, "O": -1.25, "N": -1.27}, "charges_of_unlike_sites_e": {"C1": 0.31, "C2": 1.76, "C3": 0.38, "C4": 0.03, "C5": -0.01, "C6": 0.42, "C7": -0.03, "C8": -0.02, "C9": -0.05, "C10": -0.03, "C11": -0.04, "C12": -0.05, "C13": 0.51, "C14": 0.57, "C15": -0.02, "C16": 0.56, "C17": 0.0, "C18": 1.68, "C19": 0.01, "C20": 1.71, "H1": 0.07, "H2": 0.1, "H3": 0.04, "H4": 0.51, "H5": 0.02, "H6": 0.02, "H7": 0.07, "H8": 0.02, "H9": 0.04, "H10": 0.05, "H11": 0.04, "H12": 0.03, "H13": 0.63, "H14": 0.01, "H15": 0.03, "H16": 0.07, "H17": 0.53, "H18": 0.14, "H19": 0.67, "H20": 0.5, "H21": 0.51, "H22": 0.11, "H23": 0.67, "O1": -1.29, "O2": -1.18, "O3": -1.23, "O4": -1.26, "O5": -1.26, "O6": -1.25, "O7": -1.26, "N1": -1.36, "N2": -1.29, "N3": -1.18}, "mean_basin_volumes_Å3": {"C": 8.8, "H": 5.2, "O": 17.2, "N": 13.7}}, "structure": {"cell": {"a": 6.68, "b": 7.647, "c": 9.559, "alpha": 85.49, "beta": 82.17, "gamma": 72.52}, "sites": [["C", "1a", 0, 0, 0], ["C", "1a", 0.0061, 0.0704, 0.1441], ["C", "1a", 0.1441, 0.0821, 0.6253], ["C", "1a", 0.1744, 0.0434, 0.8929], ["C", "1a", 0.1826, 0.9785, 0.7486], ["C", "1a", 0.2373, 0.7911, 0.5627], ["C", "1a", 0.2409, 0.7911, 0.7109], ["C", "1a", 0.2913, 0.6294, 0.4905], ["C", "1a", 0.297, 0.624, 0.7878], ["C", "1a", 0.3202, 0.4106, 0.1238], ["C", "1a", 0.3473, 0.4657, 0.5696], ["C", "1a", 0.3496, 0.4626, 0.7164], ["C", "1a", 0.3952, 0.2672, 0.2389], ["C", "1a", 0.7065, 0.9714, 0.5889], ["C", "1a", 0.7238, 0.8742, 0.4685], ["C", "1a", 0.7607, 0.7106, 0.7307], ["C", "1a", 0.7681, 0.6844, 0.4831], ["C", "1a", 0.7691, 0.6191, 0.8739], ["C", "1a", 0.7872, 0.6012, 0.6168], ["C", "1a", 0.7925, 0.5728, 0.3572], ["H", "1a", 0.0211, 0.8529, 0.0102], ["H", "1a", 0.0976, 0.2292, 0.6082], ["H", "1a", 0.148, 0.1918, 0.8884], ["H", "1a", 0.1531, 0.0078, 0.4111], ["H", "1a", 0.2472, 0.5462, 0.1676], ["H", "1a", 0.2033, 0.378, 0.069], ["H", "1a", 0.2905, 0.6326, 0.377], ["H", "1a", 0.2633, 0.2604, 0.3185], ["H", "1a", 0.3017, 0.6209, 0.9008], ["H", "1a", 0.3249, 0.9786, 0.9353], ["H", "1a", 0.3901, 0.3372, 0.5169], ["H", "1a", 0.3943, 0.3313, 0.7742], ["H", "1a", 0.386, 0.0269, 0.187], ["H", "1a", 0.4552, 0.4191, 0.0478], ["H", "1a", 0.5134, 0.3019, 0.2906], ["H", "1a", 0.68, 0.119, 0.5808], ["H", "1a", 0.6709, 0.0844, 0.0334], ["H", "1a", 0.703, 0.9435, 0.3658], ["H", "1a", 0.7336, 0.6677, 0.0718], ["H", "1a", 0.7773, 0.2248, 0.9252], ["H", "1a", 0.7688, 0.023, 0.865], ["H", "1a", 0.8157, 0.4551, 0.634], ["H", "1a", 0.8731, 0.3199, 0.2913], ["O", "1a", 0.1468, 0.9763, 0.2164], ["O", "1a", 0.495, 0.0893, 0.1833], ["O", "1a", 0.7196, 0.734, 0.978], ["O", "1a", 0.7488, 0.6477, 0.2424], ["O", "1a", 0.8149, 0.4528, 0.8913], ["O", "1a", 0.8625, 0.3961, 0.3825], ["O", "1a", 0.8725, 0.2219, 0.1746], ["N", "1a", 0.1783, 0.9701, 0.5137], ["N", "1a", 0.7237, 0.8932, 0.718], ["N", "1a", 0.7898, 0.0892, 0.951]], "relaxed_in": "r²SCAN+rVV10", "starting_structure": "a measured one from the Crystallography Open Database"}, "ground_state": {"method": "r²SCAN+rVV10", "program": "our DFT code", "energy_above_hull_meV_per_atom": 160, "magnetic_order": "none"}, "notes_on_the_results": {"notes": ["The remaining notes are on the crystal's structure and ground state.", "Its volume ends 6% smaller than in the measured structure from which it began. The calculation leaves out thermal and zero-point expansion."]}, "run_times": {"this_property": ["Our DFT code, r²SCAN+rVV10 single point with Bader charges (53 atoms, 90 k-points): 57 s on 16 vCPUs (Intel Xeon)."]}}